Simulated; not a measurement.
{"formula": "K2LiGaF6", "space_group": "Fm-3m", "property": "point defect", "of": {"defect": "Mg on Ga's site"}, "method": {"name": "HSE06 supercell at one k-point, with the atoms held where r²SCAN left them after a search in PBEsol, and corrected for its size", "program": "VASP 6.6.1, with our DFT code for the band gap and the permittivities, and pydefect 0.10.1 for the correction", "known_error": "Only two deep acceptors' levels were checked, which were 0.06 and 0.13 eV deeper than measured; it binds localised holes less deeply than our study in r²SCAN, by up to 2 eV in the widest gaps."}, "notes": ["Charges from +1 to −1 were calculated, in a supercell of 60 atoms whose images lie 9.7 Å apart. There, at one mean-value k-point, away from Γ, VASP relaxed nine defect structures with PBEsol, and then, with r²SCAN, the best at each charge that the defect held. A relaxation stops, often at its first step in the second functional, once it is predicted to gain under 4 meV more in the first or 8 meV in the second, and that gain is counted. One that runs out of steps may have up to 50 meV left. The size correction (after Kumagai and Oba) uses a static permittivity of 7.3.", "Only the nearest neighbours are listed, so longer bonds may be left out.", "The remaining notes are on the crystal's structure and ground state.", "The gap of a halide in r²SCAN is typically 25 to 35% too narrow, by our tests."], "caution": "Some of these results are doubtful; see the notes after them.", "values": {"host_band_gap_eV": 9.03, "stable_charges": [0, -1], "further_charges_may_be_stable": true, "transition_levels": [{"charges": "0/-1", "above_valence_band_eV": 1.36, "below_conduction_band_eV": 7.67}]}, "structure": {"cell": {"a": 7.926}, "sites": [["K", "8c", 0.25, 0.25, 0.25], ["Li", "4a", 0, 0, 0], ["Ga", "4b", 0.5, 0.5, 0.5], ["F", "24e", 0.2604, 0, 0]], "relaxed_in": "r²SCAN", "starting_structure": "a calculated one from the Materials Project"}, "ground_state": {"method": "r²SCAN", "program": "our DFT code", "energy_above_hull_meV_per_atom": 0, "magnetic_order": "none"}, "notes_on_the_results": {"notes": ["VASP then ran HSE06 on two of the defect's structures and on the perfect cell, with the atoms held. Those are the states that were stable in r²SCAN or might become so, and the hybrid hasn't tested any other charge. The valence-band top is the perfect cell's highest level, moved by r²SCAN's step from its k-point to the true top, and the gap of 9.0 eV is HSE06's by our DFT code.", "As the Fermi level rises through the gap, the defect's charge goes from 0 to −1. (0/−1) lies 1.36 eV above the valence-band top and 7.67 eV below the conduction-band bottom. No positive state was found to be stable in the gap (but no starting structure put a second hole into the first one's distortion).", "Counting from the valence-band top, the study from r²SCAN's energies, in the same gap, has (0/−1) at 2.96 eV. That study's energy at a charge of 0 isn't plain r²SCAN's, whose self-interaction tends to spread a carrier. The trapped hole's energy is taken from its orbital, as calculated in the same structure without that carrier.", "At a charge of −1, it has 6 F at 1.97 Å, where Ga had 6 F at 1.90 Å. At a charge of 0, with one unpaired electron and 97% of the atoms' spin on two F, it has 6 F at 1.89 to 2.00 Å, where Ga had 6 F at 1.90 Å.", "With self-interaction taken out, the study in r²SCAN traps a hole 2.96 eV from the valence-band top, at a charge of 0. Methods can differ by half an eV or more on such a carrier, even on one structure.", "HSE06 often makes so wide a gap too narrow, by a few tenths of an eV or, in the widest, by over 2 eV, so levels may lie further from one edge or both than is given, and one just inside the true gap may be missed."]}, "run_times": {"this_property": ["Our DFT code, r²SCAN single point (10 atoms, 4×4×4 k-mesh): 4 s on 4 vCPUs (Intel Xeon 6975P-C).", "Our DFT code, HSE06 single point (10 atoms, 4×4×4 k-mesh): 14 s on 16 vCPUs (Intel Xeon).", "Our DFT code, r²SCAN single point with band energies (10 atoms, 5×5×5 k-mesh, bands at 4 k-points): 8 s on 4 vCPUs (Intel Xeon).", "Our DFT code, r²SCAN DFPT Γ-point phonons, permittivity and Born charges with their ground state (10 atoms, 4×4×4 k-mesh, further k-points of its own for the field's response): 56 s on 4 vCPUs (Intel Xeon).", "pydefect, finite-size charge corrections, 15 runs: 1 to 4 s each on 4 vCPUs, summing to 36 s.", "Its runs, timed or not, include those on the perfect crystal, and the semilocal search for the defect's structures."]}}